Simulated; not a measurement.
{"formula": "Ga4Al2Bi", "space_group": "C2/m", "property": "optical response and colour of a metal", "method": {"name": "r²SCAN", "program": "dft", "known_error": "In our tests on 21 metals, its reflectance near 633 nm missed the measured one by 4 percentage points in the median, but by 19 to 28 in copper, TiN and AuAl₂, and in an earlier test by 38 in VN."}, "notes": ["The spectrum is that of independent particles, without local fields or spin–orbit coupling. The free electrons' damping isn't calculated, but taken as 0.1 eV. The transitions between bands are smeared by 0.1 eV, and their lifetimes, which would smooth peaks and dips, are left out.", "A reflectance is a flat surface's at normal incidence, and the colour is that of its mirror reflection in daylight. They and ε are means over polarisations. The film is free-standing and has that mean ε, and the sunlight is AM1.5G. The sphere is far smaller than the wavelength, and a value for a range is a mean over photon energy.", "The lowest plasmon is taken as the first energy at which ε₁ rises through zero with an ε₂ under 2, or under 5 if that zero is sharp. The strongest peak of energy loss can lie far higher. Over 8 eV ε₁ often grazes zero, so the plasmon can be many eV wide, and another zero could have counted. Its energy hasn't been tested against measurement."], "structure": {"cell": {"a": 9.423, "b": 6.325, "c": 5.155, "beta": 115.4}, "sites": [["Ga", "8j", 0.1976, 0.2119, 0.7094], ["Al", "4i", 0.4624, 0, 0.7203], ["Bi", "2a", 0, 0, 0]], "relaxed_in": "r²SCAN", "starting_structure": "a calculated one from the Alexandria database"}, "values": {"unscreened_plasma_energy_of_free_electrons_eV": 8.42, "least_unscreened_plasma_energy_over_polarisations_eV": 7.31, "polarisation_of_plasmon_and_onset": "in the direction in which the crystal conducts best", "lowest_plasmon_eV": 14.17, "interband_onset_eV": null, "reflectance_percent": {"450 nm": 85, "550 nm": 85, "633 nm": 86, "650 nm": 86}, "permittivity_at_633_nm": {"ε1": -45, "ε2": 29}, "interband_ε2": {"0.5 eV": 173, "0.75 eV": 134, "1 eV": 105, "1.25 eV": 73, "1.5 eV": 54, "2 eV": 27, "3 eV": 10, "5 eV": 2.1}, "plasmonic_quality_−ε1/ε2_at_633_nm": 1.5, "colour_CIELAB": {"L*": 94, "a*": 0, "b*": 0, "C*": 0}, "sunlight_absorbed_by_an_opaque_piece_percent": 14, "daylight_through_a_10_nm_film_percent": 9, "width_of_hyperbolic_range_eV": 0.0, "absorption_of_a_small_sphere_in_water_um2_per_um3": {"400 to 700 nm": 4.2, "700 to 1350 nm": 1.1}, "mean_interband_ε2_from_800_to_2500_nm": 104}, "ground_state": {"method": "r²SCAN", "program": "dft", "energy_above_hull_meV_per_atom": 171, "magnetic_order": "none"}, "notes_on_the_results": {"notes": ["The free electrons' plasma energy is 8.42 eV (9.8 at 9° from a, 8.0 along b and 7.3 nearly perpendicular to the ab plane). The plasmon is given for light polarised in the direction in which the crystal conducts best. With the transitions between bands, the lowest plasmon lies at 14.17 eV, where that polarisation's ε₁ rises through zero and ε₂, with the free electrons' part, is 0.14.", "For light polarised in the direction in which the crystal conducts best, the ε₂ of the transitions between bands is already over 1 at 0.3 eV, the lowest energy that is looked at, so no onset is given. A clear window, in which it stays under 1 just above the plasmon, is looked for only where the plasmon lies under 5 eV.", "At 633 nm, depending on the polarisation, the reflectance runs from 81 to 90%, a contrast of 9 points.", "The absorption of a small sphere of it in water has no strong, clear peak between 0.5 and 5 eV, but rises to 38 μm² per μm³ by 5 eV. The sphere's plasmon needs ε₁ near −3.5 and a small ε₂."]}, "run_times": {"this_property": ["r²SCAN single point with independent-particle optics (7 atoms, 441 k-points, 80 bands, k·p interpolation between the k-points): 1.9 min on 4 vCPUs (AMD EPYC)."]}}